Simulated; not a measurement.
{"material": "amorphous Al₀.₉Si₀.₁O₁.₃₃N₀.₁₅ on GaN", "family": "amorphous insulators on GaN and silicon carbide", "design": {"channel": "GaN", "host": "Al", "guest": "Si", "share": 0.1, "nitrogen": 0.1}, "what": "one cell of amorphous Al₀.₉Si₀.₁O₁.₃₃N₀.₁₅", "formula": "Al45N7O67Si5", "method": "Quenched from the melt with the learned potential PET-MAD, which also gave the vibrations, and relaxed with its cell in r²SCAN (our DFT code). The gap with vibrations is from one snapshot, so its difference from the gap at rest is noisy. A gap is at Γ. It passes over one filled level for every 20 anions, and up to as many empty ones that are spread over fewer than ten atoms. Our DFT code is version 0.2.0, and VASP is version 6.6.1, in our patched build r10. PET-MAD gives forces in two ways, as the gradient of its energy and by a quicker direct prediction, which needn't agree with it. This cell was quenched with the gradient, and the glasses in the method's own check against measurements with the direct forces. The optical permittivity is from r²SCAN in VASP.", "check_against_measurements": {"summary": "Barriers for holes were compared with 18 photoemission values from three groups, mostly of simple oxides on GaN. A change of insulator within one group's values was 0.63 eV off, against 1.03 eV for predicting no change, but among the metal oxides alone it was hardly better than predicting no change. Barriers for electrons failed the same check (1.6 eV off, no better than no change), and oxynitrides, the interface's own dipole and the other properties are unchecked.", "properties": {"barrier for holes": {"bar": "missed, with an error in a change of 0.63 eV, where 0.5 was allowed and predicting no change gives 1.03", "least_change_taken_as_resolved": "0.65 eV"}}, "failed": {"barrier for electrons": "an error in a change of 1.63 eV, against a bar of 0.50 and 1.60 for predicting no change"}}, "known_limit": "Against 12 measured cases on GaN and SiC, ten of this method's conduction edges were within about 0.8 eV, as often high as low. MgO's was about 3 eV too low, and that of an oxide of Al and Ti 1.5 eV too high. So a change in the barrier for electrons between insulators was no better than predicting none.", "caveats": ["By our own rule, a cell is partly crystallised if its cations' strongest Bragg peak is over half a perfect crystal's. Glassy ones have 0.15 to 0.4 of it, and some lie between.", "The hybrid's gaps of these glasses can miss those of real films by about 2 eV either way. Silica's is 9.9 eV against a measured 8.9 (Afanas'ev and Stesmans, 2000), and MgO's barriers on GaN are 2.3 eV for holes and 0.1 for electrons, against a measured 1.2 and 2.8 (Supardan and colleagues, 2019)."], "quench_ps": 13.8, "partly_crystallised": false, "density_g_cm3": 2.913, "optical_permittivity_zz": 2.8, "gap_ev": {"r2scan": 3.929, "hse06": 4.961, "dielectric_dependent_pbe0": 6.736, "dielectric_dependent_pbe0_with_vibrations": 6.615}, "cations": {"Al": {"anions_around": 4.333, "median_bond_angstrom": 1.819}, "Si": {"anions_around": 4.0, "median_bond_angstrom": 1.636}}, "largest_force_left_ev_angstrom": 0.042, "structure_from_learned_potential": {"lattice_angstrom": [[11.296, 0.0, 0.0], [0.0, 11.296, 0.0], [0.0, 0.0, 11.296]], "sites_fractional": [["O", 0.486, 0.1228, 0.6013], ["Si", 0.3596, 0.1956, 0.2742], ["N", 0.7466, 0.5853, 0.2761], ["Al", 0.8945, 0.0351, 0.4044], ["Al", 0.072, 0.409, 0.7316], ["Al", 0.6749, 0.1058, 0.291], ["Al", 0.5741, 0.3078, 0.1773], ["O", 0.2822, 0.8294, 0.9444], ["O", 0.3075, 0.8248, 0.2097], ["O", 0.1854, 0.9396, 0.4255], ["Al", 0.1841, 0.6963, 0.7119], ["Al", 0.9478, 0.1834, 0.8318], ["Al", 0.1277, 0.0584, 0.5242], ["Al", 0.883, 0.5106, 0.3107], ["O", 0.0385, 0.1413, 0.1862], ["O", 0.0012, 0.3328, 0.854], ["Al", 0.4909, 0.7977, 0.1899], ["O", 0.3221, 0.7804, 0.6938], ["Al", 0.8935, 0.5277, 0.5965], ["O", 0.9817, 0.934, 0.3114], ["O", 0.1279, 0.4638, 0.0591], ["Al", 0.1851, 0.1457, 0.1397], ["Al", 0.0496, 0.3448, 0.9997], ["Si", 0.7915, 0.2768, 0.9931], ["Al", 0.2548, 0.3922, 0.1252], ["Al", 0.3275, 0.9117, 0.0676], ["Al", 0.9285, 0.6625, 0.0863], ["Si", 0.5885, 0.011, 0.0272], ["O", 0.3612, 0.4491, 0.0236], ["O", 0.7885, 0.6489, 0.5617], ["O", 0.6336, 0.046, 0.4323], ["O", 0.5494, 0.7664, 0.8092], ["Al", 0.2343, 0.1298, 0.8928], ["O", 0.0468, 0.9871, 0.6351], ["O", 0.6378, 0.4652, 0.4519], ["O", 0.3648, 0.2135, 0.8212], ["O", 0.8869, 0.1581, 0.691], ["Al", 0.7269, 0.3307, 0.42], ["O", 0.0788, 0.1094, 0.8592], ["N", 0.8341, 0.1021, 0.2689], ["N", 0.4855, 0.9029, 0.0511], ["O", 0.9442, 0.9472, 0.0442], ["Al", 0.941, 0.0084, 0.1798], ["Al", 0.1536, 0.7448, 0.9335], ["Al", 0.0789, 0.8372, 0.3757], ["Al", 0.8324, 0.7831, 0.4825], ["O", 0.51, 0.6264, 0.6106], ["Al", 0.6507, 0.5655, 0.5785], ["O", 0.9635, 0.5283, 0.4499], ["O", 0.7673, 0.2037, 0.5047], ["O", 0.6876, 0.3041, 0.0811], ["O", 0.3808, 0.3307, 0.5975], ["O", 0.1816, 0.2541, 0.0164], ["O", 0.6403, 0.762, 0.1453], ["O", 0.5377, 0.8532, 0.568], ["Al", 0.2972, 0.5037, 0.8919], ["O", 0.4831, 0.9026, 0.3187], ["Al", 0.8693, 0.0002, 0.6676], ["Al", 0.7179, 0.3576, 0.7308], ["Al", 0.4174, 0.7473, 0.5709], ["O", 0.8499, 0.9387, 0.5225], ["O", 0.2977, 0.0644, 0.2632], ["O", 0.3401, 0.7688, 0.4373], ["O", 0.9961, 0.5434, 0.7076], ["O", 0.9814, 0.5577, 0.2028], ["O", 0.6193, 0.6083, 0.9345], ["Al", 0.6459, 0.1213, 0.5811], ["O", 0.2558, 0.134, 0.5494], ["O", 0.2405, 0.2736, 0.232], ["O", 0.0509, 0.3217, 0.6098], ["O", 0.2401, 0.0002, 0.7952], ["O", 0.1821, 0.6254, 0.5778], ["O", 0.4247, 0.4911, 0.7998], ["Al", 0.9239, 0.2471, 0.5663], ["O", 0.2122, 0.6243, 0.8542], ["O", 0.0849, 0.7031, 0.0645], ["O", 0.6278, 0.06, 0.1549], ["Al", 0.5071, 0.1375, 0.795], ["Al", 0.5442, 0.5999, 0.7841], ["O", 0.5289, 0.4541, 0.2044], ["O", 0.9103, 0.9472, 0.8075], ["Al", 0.3574, 0.353, 0.7432], ["O", 0.4777, 0.6545, 0.2904], ["O", 0.448, 0.6851, 0.0646], ["N", 0.831, 0.1492, 0.9368], ["O", 0.698, 0.9981, 0.6781], ["Si", 0.7447, 0.7332, 0.2428], ["Al", 0.0801, 0.963, 0.7846], ["Al", 0.08, 0.6294, 0.4676], ["O", 0.9144, 0.3175, 0.0818], ["Al", 0.5847, 0.8935, 0.7167], ["Al", 0.3117, 0.6761, 0.3113], ["Al", 0.5966, 0.8957, 0.425], ["Al", 0.3453, 0.89, 0.8065], ["O", 0.1429, 0.6947, 0.331], ["N", 0.6786, 0.5159, 0.7316], ["O", 0.8674, 0.5985, 0.965], ["Al", 0.3252, 0.9187, 0.3437], ["Al", 0.13, 0.5882, 0.1679], ["O", 0.8672, 0.7673, 0.1781], ["O", 0.5579, 0.1199, 0.9404], ["Al", 0.7508, 0.539, 0.8886], ["O", 0.2523, 0.0471, 0.0369], ["N", 0.7193, 0.8079, 0.3711], ["O", 0.6285, 0.2307, 0.7176], ["O", 0.998, 0.1363, 0.4662], ["O", 0.4719, 0.9787, 0.7804], ["Al", 0.8369, 0.986, 0.9421], ["Al", 0.4242, 0.5512, 0.1347], ["O", 0.0985, 0.8021, 0.7981], ["O", 0.862, 0.3532, 0.328], ["O", 0.4453, 0.2267, 0.167], ["Al", 0.597, 0.5452, 0.3126], ["O", 0.9886, 0.7588, 0.4768], ["O", 0.8209, 0.3851, 0.6013], ["Al", 0.5742, 0.7579, 0.9844], ["Al", 0.9114, 0.2383, 0.2256], ["Si", 0.3798, 0.2003, 0.5412], ["O", 0.7711, 0.3763, 0.8841], ["N", 0.2778, 0.5427, 0.2182], ["O", 0.4126, 0.2199, 0.4014], ["O", 0.6919, 0.9243, 0.9598], ["O", 0.6388, 0.26, 0.3119], ["O", 0.218, 0.4033, 0.796]]}, "structure_after_r2scan": {"lattice_angstrom": [[11.436, -0.002, 0.045], [-0.002, 11.268, 0.069], [0.045, 0.069, 11.168]], "sites_fractional": [["O", 0.4855, 0.1257, 0.6022], ["Si", 0.363, 0.193, 0.2706], ["N", 0.7441, 0.5846, 0.2767], ["Al", 0.8962, 0.0361, 0.4046], ["Al", 0.074, 0.4092, 0.7299], ["Al", 0.6778, 0.1067, 0.2891], ["Al", 0.5739, 0.308, 0.1747], ["O", 0.2822, 0.8303, 0.9443], ["O", 0.3092, 0.8236, 0.2109], ["O", 0.1854, 0.9398, 0.4241], ["Al", 0.1869, 0.6967, 0.7112], ["Al", 0.9491, 0.185, 0.8315], ["Al", 0.128, 0.0616, 0.5206], ["Al", 0.8806, 0.5122, 0.3133], ["O", 0.0409, 0.1433, 0.1874], ["O", 0.003, 0.3337, 0.8545], ["Al", 0.4901, 0.7968, 0.191], ["O", 0.3245, 0.7794, 0.6948], ["Al", 0.8915, 0.5281, 0.6], ["O", 0.9827, 0.9345, 0.3118], ["O", 0.1241, 0.4598, 0.0699], ["Al", 0.186, 0.1468, 0.137], ["Al", 0.0508, 0.3437, 0.0013], ["Si", 0.7941, 0.2763, 0.9944], ["Al", 0.2532, 0.3992, 0.1332], ["Al", 0.3295, 0.912, 0.067], ["Al", 0.9278, 0.6634, 0.085], ["Si", 0.5896, 0.0101, 0.0261], ["O", 0.3571, 0.4506, 0.0261], ["O", 0.7877, 0.6485, 0.5632], ["O", 0.6337, 0.0471, 0.4318], ["O", 0.5547, 0.764, 0.8101], ["Al", 0.23, 0.1303, 0.8901], ["O", 0.0465, 0.9882, 0.6308], ["O", 0.6373, 0.4626, 0.4539], ["O", 0.3627, 0.2126, 0.8189], ["O", 0.8868, 0.1572, 0.6914], ["Al", 0.7258, 0.33, 0.4184], ["O", 0.0765, 0.1074, 0.8561], ["N", 0.8358, 0.1026, 0.2673], ["N", 0.4861, 0.9026, 0.0498], ["O", 0.9474, 0.9463, 0.0437], ["Al", 0.9437, 0.0106, 0.1785], ["Al", 0.155, 0.7456, 0.9342], ["Al", 0.079, 0.8381, 0.3779], ["Al", 0.832, 0.7838, 0.4833], ["O", 0.512, 0.6263, 0.6103], ["Al", 0.6508, 0.5653, 0.5788], ["O", 0.9616, 0.5285, 0.452], ["O", 0.7666, 0.2043, 0.5055], ["O", 0.6886, 0.3056, 0.0795], ["O", 0.3781, 0.3324, 0.5928], ["O", 0.1787, 0.2508, 0.0102], ["O", 0.6376, 0.7608, 0.1462], ["O", 0.5365, 0.8548, 0.5682], ["Al", 0.2979, 0.5031, 0.8907], ["O", 0.4833, 0.901, 0.3195], ["Al", 0.8662, 0.0006, 0.6686], ["Al", 0.7182, 0.3563, 0.7318], ["Al", 0.4199, 0.7469, 0.5717], ["O", 0.8492, 0.9393, 0.5232], ["O", 0.3019, 0.0623, 0.2627], ["O", 0.3399, 0.7689, 0.4395], ["O", 0.998, 0.5434, 0.7059], ["O", 0.9786, 0.5615, 0.2056], ["O", 0.6188, 0.604, 0.9385], ["Al", 0.645, 0.1228, 0.581], ["O", 0.2571, 0.1337, 0.5446], ["O", 0.2444, 0.2714, 0.2297], ["O", 0.0515, 0.3189, 0.6104], ["O", 0.2377, 0.0018, 0.7906], ["O", 0.1833, 0.6252, 0.5771], ["O", 0.4249, 0.49, 0.7991], ["Al", 0.9239, 0.2492, 0.5663], ["O", 0.2135, 0.6245, 0.8559], ["O", 0.0837, 0.7025, 0.0648], ["O", 0.6286, 0.0586, 0.155], ["Al", 0.5042, 0.1371, 0.7926], ["Al", 0.5459, 0.5975, 0.7867], ["O", 0.5283, 0.4539, 0.2031], ["O", 0.9098, 0.9437, 0.8068], ["Al", 0.3567, 0.3534, 0.7407], ["O", 0.4751, 0.6514, 0.2918], ["O", 0.4471, 0.6848, 0.0646], ["N", 0.8341, 0.1483, 0.9392], ["O", 0.696, 0.9984, 0.6791], ["Si", 0.7428, 0.7331, 0.2423], ["Al", 0.0789, 0.9628, 0.781], ["Al", 0.0773, 0.6284, 0.4713], ["O", 0.9144, 0.3178, 0.0831], ["Al", 0.5834, 0.8937, 0.7178], ["Al", 0.3104, 0.6761, 0.3144], ["Al", 0.5972, 0.8967, 0.4242], ["Al", 0.3416, 0.8928, 0.804], ["O", 0.1415, 0.6951, 0.3318], ["N", 0.6782, 0.5147, 0.7332], ["O", 0.8657, 0.6002, 0.9634], ["Al", 0.3266, 0.9172, 0.3456], ["Al", 0.127, 0.5908, 0.1747], ["O", 0.8631, 0.7676, 0.1749], ["O", 0.5582, 0.1193, 0.9376], ["Al", 0.7499, 0.5377, 0.8909], ["O", 0.2522, 0.046, 0.0358], ["N", 0.72, 0.8095, 0.371], ["O", 0.6272, 0.232, 0.7169], ["O", 0.9975, 0.1399, 0.4631], ["O", 0.4695, 0.9773, 0.7799], ["Al", 0.8383, 0.9841, 0.9433], ["Al", 0.4224, 0.5516, 0.1371], ["O", 0.1012, 0.8025, 0.7966], ["O", 0.8621, 0.3537, 0.3303], ["O", 0.4481, 0.2257, 0.1625], ["Al", 0.5952, 0.5434, 0.3126], ["O", 0.9871, 0.7585, 0.4789], ["O", 0.8235, 0.3844, 0.6055], ["Al", 0.5728, 0.7555, 0.9846], ["Al", 0.9143, 0.2394, 0.2283], ["Si", 0.3798, 0.2009, 0.5388], ["O", 0.7756, 0.3757, 0.8833], ["N", 0.2756, 0.5439, 0.2221], ["O", 0.4156, 0.2201, 0.3979], ["O", 0.6939, 0.9251, 0.9606], ["O", 0.6404, 0.2604, 0.3097], ["O", 0.2189, 0.4051, 0.7931]]}, "run_times": ["r²SCAN and HSE06 on the channel's crystal in our DFT code (4 atoms): 11 s on 16 vCPUs (Intel Xeon).", "melt and quench of the insulator on the channel with PET-MAD, 10 runs (303 atoms): 1,442 to 3,400 s each on 16 vCPUs (AMD EPYC).", "r²SCAN relaxation of the stack in our DFT code, 10 runs (393 atoms): 274 to 1,397 s each on 16 vCPUs (AMD EPYC, Intel Xeon).", "melt, quench and vibrations of the glass with PET-MAD, on its energy's gradient, 6 runs (124 atoms): 4,010 to 4,184 s each on 4 vCPUs (AMD EPYC).", "r²SCAN relaxation of the glass in our DFT code, 6 runs (124 atoms): 104 to 525 s each on 16 vCPUs (AMD EPYC, Intel Xeon).", "levels of the glass in our DFT code, once with HSE06 and twice with dielectric-dependent PBE0, 6 runs (124 atoms): 136 to 225 s each on 16 vCPUs (AMD EPYC, Intel Xeon)."]}